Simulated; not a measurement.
{"formula": "Sr2PdCuAl4", "space_group": "Amm2", "property": "plasma frequency and Fermi velocity", "method": {"name": "r²SCAN", "program": "The DFT code and BoltzTraP2 26.3.1", "known_error": "In our tests on 28 metals, its plasma frequencies missed the measured ones by 13% in the median and were mostly too high, most of all in the magnets Fe and FeSn, at 1.7 and 2.6 times the measured."}, "notes": ["BoltzTraP2 interpolated the bands from 1400 irreducible k-points. The sums over the Fermi surface are at 300 K, without spin–orbit coupling. The plasma frequency is Drude's, unscreened. All electrons are taken to have one mean free path λ, which isn't calculated. Correlations that make electrons heavier are left out."], "values": {"plasma_frequency_eV": 4.22, "rms_fermi_velocity_1e5_m_per_s": 5.95, "resistivity_times_mean_free_path_1e-16_ohm_m2": 17.5, "lowest_plasma_frequency_eV": 3.63, "highest_plasma_frequency_eV": 4.65, "resistivity_times_mean_free_path_along_best_axis_1e-16_ohm_m2": 15.3, "resistivity_times_mean_free_path_along_worst_axis_1e-16_ohm_m2": 20.3}, "structure": {"cell": {"a": 7.319, "b": 4.186, "c": 11.525}, "sites": [["Sr", "2a", 0, 0, 0], ["Sr", "2b", 0.5, 0, 0.0908], ["Pd", "2a", 0, 0, 0.2706], ["Cu", "2b", 0.5, 0, 0.8182], ["Al", "4c", 0.1915, 0, 0.7272], ["Al", "4c", 0.3162, 0, 0.3654]], "relaxed_in": "r²SCAN", "starting_structure": "a calculated one from the Open Quantum Materials Database"}, "ground_state": {"method": "r²SCAN", "program": "dft", "energy_above_hull_meV_per_atom": 1, "magnetic_order": "none"}, "notes_on_the_results": {"notes": ["The plasma frequency is 4.65 eV along b, 4.33 along a and 3.63 along c, with a root mean square of 4.22. On their own k-mesh, these sums have 0.43 states per eV and atom at the Fermi level.", "The resistivity times λ is 15.3 × 10⁻¹⁶ Ω m² along b, 17.6 along a and 20.3 along c, with a harmonic mean of 17.5."]}, "run_times": {"this_property": ["r²SCAN single point with band energies (8 atoms, 240 k-points, bands at 88 k-points): 27 s on 4 vCPUs (AMD EPYC).", "r²SCAN single point with band energies, 6 runs (8 atoms, 240 k-points): from 16 s (bands at 320 k-points) to 38 s (bands at 1,400 k-points) on 16 vCPUs, summing to 2.2 min.", "BoltzTraP2, band interpolation and Boltzmann transport, 4 runs (8 atoms): from 6 s (5 bands, 88 irreducible k-points) to 16 s (6 bands, 1,400 irreducible k-points) on 4 vCPUs (AMD EPYC), summing to 37 s.", "Together these used 40 vCPU-minutes."]}}